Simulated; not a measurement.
{"formula": "YPt3Ga2", "space_group": "P6_3/mmc", "property": "optical response and colour of a metal", "method": {"name": "r²SCAN", "program": "dft", "known_error": "In our tests on 21 metals, its reflectance near 633 nm missed the measured one by 4 percentage points in the median, but by 19 to 28 in copper, TiN and AuAl₂, and in an earlier test by 38 in VN."}, "notes": ["The spectrum is that of independent particles, without local fields or spin–orbit coupling. The free electrons' damping isn't calculated, but taken as 0.1 eV. The transitions between bands are smeared by 0.1 eV, and their lifetimes, which would smooth peaks and dips, are left out.", "A reflectance is a flat surface's at normal incidence, and the colour is that of its mirror reflection in daylight. They and ε are means over polarisations. The film is free-standing and has that mean ε, and the sunlight is AM1.5G. The sphere is far smaller than the wavelength, and a value for a range is a mean over photon energy. The dip is the lowest clear local minimum from 390 to 750 nm, and its place is only rough.", "The lowest plasmon is taken as the first energy at which ε₁ rises through zero with an ε₂ under 2, or under 5 if that zero is sharp. The strongest peak of energy loss can lie far higher. Over 8 eV ε₁ often grazes zero, so the plasmon can be many eV wide, and another zero could have counted. Its energy hasn't been tested against measurement."], "values": {"unscreened_plasma_energy_of_free_electrons_eV": 5.28, "least_unscreened_plasma_energy_over_polarisations_eV": 4.43, "polarisation_of_plasmon_and_onset": "across c", "lowest_plasmon_eV": 13.85, "interband_onset_eV": null, "reflectance_percent": {"450 nm": 38, "550 nm": 40, "633 nm": 51, "650 nm": 55}, "permittivity_at_633_nm": {"ε1": -3.8, "ε2": 8.7}, "dip_in_reflectance": {"wavelength_nm": 470, "reflectance_percent": 38}, "interband_ε2": {"0.5 eV": 64, "0.75 eV": 57, "1 eV": 36, "1.25 eV": 20, "1.5 eV": 15, "2 eV": 8.2, "3 eV": 11, "5 eV": 8.2}, "plasmonic_quality_−ε1/ε2_at_633_nm": 0.44, "colour_CIELAB": {"L*": 70, "a*": 7, "b*": 4, "C*": 8}, "sunlight_absorbed_by_an_opaque_piece_percent": 40, "daylight_through_a_10_nm_film_percent": 44, "width_of_hyperbolic_range_eV": 0.0, "absorption_of_a_small_sphere_in_water_um2_per_um3": {"400 to 700 nm": 21, "700 to 1350 nm": 5.7}, "mean_interband_ε2_from_800_to_2500_nm": 37}, "structure": {"cell": {"a": 4.364, "c": 12.467}, "sites": [["Y", "2b", 0, 0, 0.25], ["Pt", "2a", 0, 0, 0], ["Pt", "4f", "1/3", "2/3", 0.123], ["Ga", "4f", "1/3", "2/3", 0.5846]], "relaxed_in": "r²SCAN", "starting_structure": "a calculated one from the Alexandria database"}, "ground_state": {"method": "r²SCAN", "program": "dft", "energy_above_hull_meV_per_atom": 0, "magnetic_order": "none"}, "notes_on_the_results": {"notes": ["The free electrons' plasma energy is 5.28 eV (5.7 across c and 4.4 along c). The plasmon is given for light polarised across c, where the crystal conducts best. That polarisation's ε₁ first rises through zero at 2.31 eV, but with an ε₂ of 8.6 that is too damped to count as a plasmon. The lowest zero that is sharp, or has little loss, is the plasmon at 13.85 eV.", "Up to 8 eV, the mean ε₂ of the transitions between bands has local peaks of 64 at 0.5 eV and 12 at 4.2 eV. For light polarised across c, the ε₂ of the transitions between bands is already over 1 at 0.3 eV, the lowest energy that is looked at, so no onset is given. A clear window, in which it stays under 1 just above the plasmon, is looked for only where the plasmon lies under 5 eV.", "At 633 nm, by axis, ε is −5.0 + 8.9i across c and −1.3 + 8.4i along c. Depending on the polarisation, it reflects 55% across c and 43% along c, a contrast of 12 points.", "Between 0.5 and 5 eV, a small sphere of it in water absorbs with its most prominent peak at 2.04 eV, where its cross-section for each volume is 24 μm² per μm³ and ε is −3.5 + 8.5i for the polarisation that absorbs most. By 5 eV that cross-section has risen further, to 58. The sphere's plasmon needs ε₁ near −3.5 and a small ε₂.", "From 4.97 eV to 6.35 eV, ε₁ is negative for one polarisation and positive for another, and that is the widest of several such stretches. But to count as hyperbolic it has to be larger in size than ε₂ in both, and no such range is 0.05 eV wide. Within that stretch it comes nearest at 5.86 eV, where ε is −1.0 + 6.3i across c and 0.87 + 5.3i along c."]}, "run_times": {"this_property": ["r²SCAN single point with independent-particle optics (12 atoms, 400 k-points, 194 bands, k·p interpolation between the k-points): 2.7 min on 4 vCPUs (AMD EPYC)."]}}